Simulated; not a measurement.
{"formula": "La3CuAl4", "space_group": "Pmmn", "property": "optical response and colour of a metal", "method": {"name": "r²SCAN", "program": "dft", "known_error": "In our tests on 21 metals, its reflectance near 633 nm missed the measured one by 4 percentage points in the median, but by 19 to 28 in copper, TiN and AuAl₂, and in an earlier test by 38 in VN."}, "notes": ["The spectrum is that of independent particles, without local fields or spin–orbit coupling. The free electrons' damping isn't calculated, but taken as 0.1 eV. The transitions between bands are smeared by 0.1 eV, and their lifetimes, which would smooth peaks and dips, are left out.", "A reflectance is a flat surface's at normal incidence, and the colour is that of its mirror reflection in daylight. They and ε are means over polarisations. The film is free-standing and has that mean ε, and the sunlight is AM1.5G. The sphere is far smaller than the wavelength, and a value for a range is a mean over photon energy.", "r²SCAN misplaces the f levels of La, so the transitions from or to them are unreliable.", "The lowest plasmon is taken as the first energy at which ε₁ rises through zero with an ε₂ under 2, or under 5 if that zero is sharp. The strongest peak of energy loss can lie far higher. Over 8 eV ε₁ often grazes zero, so the plasmon can be many eV wide, and another zero could have counted. Its energy hasn't been tested against measurement."], "values": {"unscreened_plasma_energy_of_free_electrons_eV": 2.3, "least_unscreened_plasma_energy_over_polarisations_eV": 1.72, "polarisation_of_plasmon_and_onset": "along a", "lowest_plasmon_eV": 12.18, "interband_onset_eV": null, "reflectance_percent": {"450 nm": 57, "550 nm": 59, "633 nm": 57, "650 nm": 58}, "permittivity_at_633_nm": {"ε1": -2.1, "ε2": 22}, "interband_ε2": {"0.5 eV": 50, "0.75 eV": 45, "1 eV": 36, "1.25 eV": 36, "1.5 eV": 30, "2 eV": 22, "3 eV": 10, "5 eV": 7.9}, "plasmonic_quality_−ε1/ε2_at_633_nm": 0.09, "colour_CIELAB": {"L*": 81, "a*": -3, "b*": 1, "C*": 3}, "sunlight_absorbed_by_an_opaque_piece_percent": 41, "daylight_through_a_10_nm_film_percent": 21, "width_of_hyperbolic_range_eV": 0.0, "absorption_of_a_small_sphere_in_water_um2_per_um3": {"400 to 700 nm": 17, "700 to 1350 nm": 4.4}, "mean_interband_ε2_from_800_to_2500_nm": 39}, "structure": {"origin_choice": 2, "cell": {"a": 5.754, "b": 11.484, "c": 6.027}, "sites": [["La", "2a", 0.25, 0.25, 0.0415], ["La", "4e", 0.25, 0.5041, 0.6814], ["Cu", "2b", 0.25, 0.75, 0.819], ["Al", "4e", 0.25, 0.6252, 0.1692], ["Al", "4f", 0.0052, 0.25, 0.5276]], "relaxed_in": "r²SCAN", "starting_structure": "a calculated one from the Alexandria database"}, "ground_state": {"method": "r²SCAN", "program": "dft", "energy_above_hull_meV_per_atom": 62, "magnetic_order": "none"}, "notes_on_the_results": {"notes": ["The free electrons' plasma energy is 2.30 eV (2.7 along a, 2.3 along b and 1.7 along c). The plasmon is given for light polarised along a, where the crystal conducts best. That polarisation's ε₁ first rises through zero at 0.52 eV, but with an ε₂ of 52 that is too damped to count as a plasmon. The lowest zero that is sharp, or has little loss, is the plasmon at 12.18 eV.", "For light polarised along a, the ε₂ of the transitions between bands is already over 1 at 0.3 eV, the lowest energy that is looked at, so no onset is given. A clear window, in which it stays under 1 just above the plasmon, is looked for only where the plasmon lies under 5 eV.", "At 633 nm, by axis, ε is −3.5 + 21i along a, −2.9 + 24i along b and 0.22 + 23i along c. Depending on the polarisation, it reflects 58% along a, 59% along b and 56% along c, a contrast of 3 points.", "The absorption of a small sphere of it in water has no strong, clear peak between 0.5 and 5 eV, but rises to 66 μm² per μm³ by 5 eV. The sphere's plasmon needs ε₁ near −3.5 and a small ε₂.", "From 1.19 eV to 1.56 eV, ε₁ is negative for one polarisation and positive for another, and that is the widest of several such stretches. But to count as hyperbolic it has to be larger in size than ε₂ in both, and no such range is 0.05 eV wide. Within that stretch it comes nearest at 1.50 eV, where ε is −2.1 + 30i along a, −0.77 + 28i along b and 2.6 + 34i along c."]}, "run_times": {"this_property": ["r²SCAN single point with independent-particle optics (16 atoms, 144 k-points, 72-point k-mesh for the optics, 248 bands, k·p interpolation between the k-points): 2.8 min on 4 vCPUs (Intel Xeon)."]}}